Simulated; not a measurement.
{"formula": "NaUBr5", "space_group": "C2/c", "property": "band gap", "method": {"name": "HSE06, without phonons or spin–orbit coupling", "program": "dft", "known_error": "We have no test on such magnets, and in our tests on four magnetic dioxides of actinides HSE06 missed the measured gap by 0.3 eV on average."}, "notes": ["Spin–orbit coupling, which is left out, splits a partly filled f shell, and may change this gap markedly.", "Coordinates of k are in the reciprocal axes of the conventional cell.", "The remaining notes are on the crystal's structure and ground state.", "The ground state's moments on uranium are the spins alone, without the orbital moments that spin–orbit coupling brings. The real moments on uranium, and their order, may be quite different, or they may vanish.", "r²SCAN+U can choose the wrong magnetic order, or give one to a crystal that really has none."], "caution": "The crystal's structure or ground state is in some doubt; see the notes after the results.", "values": {"band_gap_eV": 3.2, "gap_type": "direct", "valence_top_at": "zone-boundary point k = (0.5, 0.5, 0)", "conduction_bottom_at": "zone-boundary point k = (0.5, 0.5, 0)", "least_direct_gap_eV": 3.2, "band_gap_with_spin_orbit_eV": null, "sizes_of_the_largest_moments_within_atomic_spheres_μB": {"U": 1.94}}, "structure": {"cell": {"a": 10.697, "b": 9.488, "c": 11.151, "beta": 115.07}, "sites": [["Na", "4e", 0, 0.0889, 0.25], ["U", "4c", 0.25, 0.25, 0], ["Br", "4e", 0, 0.7522, 0.25], ["Br", "8f", 0.0953, 0.3207, 0.133], ["Br", "8f", 0.2008, -0.0311, 0.0205]], "relaxed_in": "r²SCAN+U (U = 1 eV on uranium)", "starting_structure": "a calculated one from the Alexandria database"}, "ground_state": {"method": "r²SCAN+U", "program": "dft", "energy_above_hull_meV_per_atom": 47, "band_gap_eV": 1.89, "band_gap_with_spin_orbit_eV": 1.72, "magnetic_order": "antiferromagnetic", "kind_of_order_is_decided_in_this_method": false}, "notes_on_the_results": {"notes": ["HSE06 with spin–orbit coupling isn't set up here for magnets. The change that the coupling makes in r²SCAN+U would leave a gap of 3.03 eV, but what it does to this partly filled shell there needn't hold in HSE06.", "The remaining notes are on the crystal's structure and ground state.", "The crystal's relaxation moved far from the starting structure.", "Started from a learned potential's guess instead, DFT relaxes the crystal into another form, with space group C2/c and 39.20 Å³ per atom, which is 5 meV per atom lower, and which the energy above the hull doesn't count."]}, "run_times": {"this_property": ["HSE06 single point with band energies (14 atoms, 18 k-points, bands at 7 k-points, spin-polarised): 39 min on 16 vCPUs (Intel Xeon).", "HSE06 single point with band energies (14 atoms, 18 k-points, bands at 9 k-points, spin-polarised): 33 min on 32 vCPUs (Intel Xeon).", "PBEsol+U single point, 2 runs (14 atoms, 9 k-points, spin-polarised): 30 s to 10 min each on 4 vCPUs (Intel Xeon).", "PBEsol+U search for the lowest filling of the orbitals (14 atoms, 9 k-points, spin-polarised, light settings): 10 min on 4 vCPUs (Intel Xeon).", "Together these used 30 vCPU-hours."]}}